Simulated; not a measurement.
{"formula": "In4Te3", "space_group": "Pnnm", "property": "surface energy and band edges", "of": {"face": "(1 0 0)", "termination": "In, with In at 1.03 Å and InTe3 at 1.50 Å beneath it as cut"}, "method": {"name": "r²SCAN+rVV10 on a slab, with HSE06 for the band edges that are marked so", "program": "dft", "known_error": "In our tests on ten faces, ionisation energies were on average 0.4 eV off in HSE06 and 0.8 in r²SCAN, and up to 1.1 and 1.7 too low (MgO), and seven faces' affinities 0.3 and 0.4 eV off on average, and up to 0.9 and 1.2; the surface energy is untested."}, "notes": ["Those differ slightly, which adds to the error of any difference between the runs, and can by itself fail a check.", "The slab is bare and stoichiometric. A learned potential (PET-OMat) chose its cut and starting positions, from which r²SCAN+rVV10 relaxed it, with its middle held. A reconstruction may have been missed.", "The remaining notes are on the crystal's structure and ground state.", "The ground state's band edges weren't searched for again with spin–orbit coupling, so its gap with that may be too wide. The ground state's two gaps alone don't show whether spin–orbit coupling has inverted the bands."], "caution": "Some of these results are doubtful; see the notes after them.", "values": {"surface_energy_J_per_m2": 0.51, "ionisation_energy_eV": 4.17, "electron_affinity_eV": 3.84, "ionisation_energy_hse06_eV": 4.18, "electron_affinity_hse06_eV": 3.71, "gap_at_face_eV": 0.33, "tensile_surface_stress_averaged_over_directions_N_per_m": -0.3, "outer_atoms_move_out_from_slab_middle_A": {"In": -0.97}}, "structure": {"cell": {"a": 12.838, "b": 15.713, "c": 4.454}, "sites": [["In", "4g", 0.0257, 0.1852, 0], ["In", "4g", 0.1063, 0.4292, 0], ["In", "4g", 0.1456, 0.0375, 0], ["In", "4g", 0.1554, 0.7145, 0], ["Te", "4g", 0.3525, 0.4241, 0], ["Te", "4g", 0.3598, 0.0961, 0], ["Te", "4g", 0.3628, 0.7758, 0]], "relaxed_in": "r²SCAN+rVV10", "starting_structure": "a measured one from the Crystallography Open Database", "slab": {"atoms": 56, "thickness_A": 25.7, "surface_cell": {"a": 4.45, "b": 15.71, "gamma": 90.0}}}, "ground_state": {"method": "r²SCAN+rVV10", "program": "dft", "energy_above_hull_meV_per_atom": 0, "magnetic_order": "none"}, "notes_on_the_results": {"notes": ["The cut breaks 4.3 In–In (2.81 to 3.52 Å) bonds per nm², besides 5.7 In–Te (3.58 Å) contacts, for the two new faces together.", "The values leave out spin–orbit coupling, which takes the crystal's gap from 0.33 to 0.31 eV, and can move both band edges. If it inverts the bands, the real face may have states that cross the gap.", "Another cut of this face gives 0.47 J/m².", "The remaining notes are on the crystal's structure and ground state.", "In r²SCAN+rVV10, a gap as narrow as this crystal's is often half the real one, or less."]}, "run_times": {"this_property": ["The learned potential PET-OMat, first guess at the structure, which DFT may not use (28 atoms): 8 s on 4 vCPUs (Intel Xeon).", "The learned potential PET-OMat, screening and relaxations of candidate slabs, 3 runs (at most 128 atoms): from 64 s (1 face) to 6.8 min (12 faces) on 16 vCPUs, summing to 11 min.", "r²SCAN+rVV10 relaxation in a fixed cell (28 atoms, 10 k-points, cell with vacuum, 5 steps): 73 s on 4 vCPUs (Intel Xeon).", "r²SCAN+rVV10 relaxation in a fixed cell, 8 runs (cell with vacuum): from 37 s (28 atoms, 10 k-points, 6 steps) to 4.6 min (84 atoms, 18 k-points, 7 steps) on 16 vCPUs (AMD EPYC), summing to 14 min.", "r²SCAN+rVV10 single point, 4 runs (28 atoms): from 51 s (8 k-points, cell with vacuum) to 4.7 min (260 k-points) on 4 vCPUs, summing to 7.7 min.", "r²SCAN+rVV10 single point, 14 runs: from 13 s (28 atoms, 8 k-points, cell with vacuum) to 6.5 min (84 atoms, 26 k-points, cell with vacuum) on 16 vCPUs (AMD EPYC), summing to 20 min.", "r²SCAN+rVV10 single point with band energies, 5 runs: from 15 s (28 atoms, 24 k-points, bands at 1 k-point) to 4.2 min (84 atoms, 26 k-points, bands at 15 k-points, cell with vacuum) on 16 vCPUs (AMD EPYC), summing to 11 min.", "HSE06 single point (28 atoms, 10 k-points): 56 s on 32 vCPUs (AMD EPYC).", "HSE06 single point, 3 runs (28 atoms, 8 k-points, cell with vacuum): 12 to 19 min each on 16 vCPUs (AMD EPYC), summing to 49 min.", "HSE06 single point (56 atoms, 5 k-points, cell with vacuum): 83 min on 32 vCPUs (Intel Xeon).", "Together these used 73 vCPU-hours.", "These runs were for 5 cuts of its faces together."]}}